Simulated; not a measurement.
{"formula": "YTi2Co2", "space_group": "I4/mmm", "property": "relaxed structure and formation energy", "method": {"name": "r²SCAN", "program": "dft", "known_error": "On alloys and other crystals with few anions or none in our tests, it missed measured formation enthalpies by 0.05 eV per atom and volumes by 1.5% on average. Its competing phases and elements may have used any of our builds. Put on one zero, their energies agreed within 0.13 meV per atom in nine of ten, but about one magnetic run in fifty ended in another state."}, "notes": ["A learned potential took the relaxation's first steps, and DFT finished it. No distortion of lower symmetry was looked for, except any that an order of spins or orbitals brings, so the crystal may be unstable against one.", "The hull is built from a list of measured and predicted phases of these elements, in the same method. Most of those were relaxed by a learned potential and then loosely by DFT, which in a few left the potential's cell as it was.", "In our tests the cohesive energies of 22 transition metals missed by 0.4 eV per atom on average, and a compound carries its elements' errors in proportion.", "The states at the Fermi level are averaged over about 0.1 eV.", "The formation energy is relative to hcp Y (ferromagnetic in r²SCAN, unlike the real metal; the moments lower that metal by about 40 meV per Y atom), ω-Ti (lower in r²SCAN than its usual form) and ferromagnetic fcc Co (lower in r²SCAN than its usual form).", "Our list of phases has no other structure of this formula, so none was compared.", "r²SCAN puts the magnetic metals Cr, Fe and Co too low in energy beside many of their compounds, so one that has been made can seem unstable, most of all where that element is among its competing phases. In our tests, the formation energies of CoSb, Co₂P, Zr₂Co, HfCo₂, FeGe, FeSi and Cr₃Si lay about 0.1 to 0.2 eV per atom above measured ones, but those of Pt's alloys with Cr or Fe (CrPt₃, FePt, FePt₃ and Fe₃Pt) lay about as far below."], "values": {"formation_energy_eV_per_atom": -0.184, "energy_above_hull_meV_per_atom": 142, "cohesive_energy_eV_per_atom": 4.77, "band_gap_eV": 0.0, "states_at_fermi_level_per_eV_per_atom": 0.65, "unenhanced_sommerfeld_coefficient_mJ_per_K2_per_mol_of_atoms": 1.54, "density_g_per_cm3": 6.0, "volume_Å3_per_atom": 16.74, "magnetic_order": "none", "dimensions_of_bonding": 3, "is_polar": false, "nearest_neighbours_Å": {"Co–Co": 2.24, "Ti–Co": 2.46, "Y–Co": 3.13}, "neighbours": {"Y": "8 Co at 3.13 Å and 8 Ti at 3.20 Å", "Ti": "4 Co at 2.46 Å, 4 Ti at 2.93 Å and 4 Y at 3.20 Å [distorted cuboctahedron]", "Co": "1 Co at 2.24 Å, 4 Ti at 2.46 Å and 4 Y at 3.13 Å"}, "lowest_mixture_of_other_formulas": [{"formula": "TiCo", "space_group": "Pm-3m", "share_of_atoms": 0.8, "formation_energy_eV_per_atom": -0.408, "structure_is_from": "the Materials Project"}, {"formula": "Y", "share_of_atoms": 0.2}], "energy_above_that_mixture_meV_per_atom": 142}, "structure": {"cell": {"a": 4.137, "c": 9.779}, "sites": [["Y", "2a", 0, 0, 0], ["Ti", "4d", 0, 0.5, 0.25], ["Co", "4e", 0, 0, 0.3857]], "relaxed_in": "r²SCAN", "before_relaxation": {"source": "a calculated one from the Open Quantum Materials Database", "space_group": "I4/mmm", "cell": {"a": 4.101, "c": 9.962}, "sites": [["Y", "2a", 0, 0, 0], ["Ti", "4d", 0, 0.5, 0.25], ["Co", "4e", 0, 0, 0.3849]]}}, "notes_on_the_results": {"notes": ["The relaxed crystal is itself among the listed phases, one from OQMD.", "No lower state came from starting with parallel or opposed spins."]}, "run_times": {"relaxation_and_ground_state": ["The learned potential PET-OMat, first guess at the structure, which DFT may not use (5 atoms): 14 s on 4 vCPUs (AMD EPYC).", "r²SCAN single point, 18 runs: from 6 s (5 atoms, 400 k-points, light settings) to 29 s (10 atoms, 216 k-points, spin-polarised, light settings) on 4 vCPUs (AMD EPYC), summing to 4.5 min.", "r²SCAN relaxation (5 atoms, 512 k-points, 5 steps): 14 s on 4 vCPUs (AMD EPYC).", "r²SCAN single point with band energies (5 atoms, 512 k-points, bands at 284 k-points): 17 s on 4 vCPUs (AMD EPYC).", "Together these used 21 vCPU-minutes."]}}